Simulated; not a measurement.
{"formula": "C8H6BrN3O2", "space_group": "P-1", "property": "electric field gradients and quadrupole couplings", "method": {"name": "r²SCAN+rVV10", "program": "dft", "known_error": "In our tests on 74 crystals, 83 quadrupole couplings of various elements lay typically 10% from the measured ones, and within 25% four times in five, though small ones can be far off."}, "notes": ["The gradients are for atoms at rest. Vzz is the tensor's principal value of largest size. A coupling is the size of eQVzz/h, for the isotope's tabulated quadrupole moment Q (Stone, IAEA, INDC(NDS)-0833, 2021). A site's number counts its element's sites in the structure's order.", "Our tests had no ²H, and no ¹⁴N in a molecule. Where water or a CH₃, NH₃ or NH₄ group turns, a measured coupling is an average, and can be far smaller.", "The remaining notes are on the crystal's structure and ground state.", "In a crystal of molecules, the gap in r²SCAN+rVV10 was typically 35 to 45% narrower than by G₀W₀ in our tests."], "caution": "Some of these results are doubtful; see the notes after them.", "values": {"sites": {"C1": {"Vzz_1e21_V_per_m2": -2.43, "asymmetry": 0.36}, "C2": {"Vzz_1e21_V_per_m2": -2.3, "asymmetry": 0.9}, "C3": {"Vzz_1e21_V_per_m2": 1.18, "asymmetry": 0.52}, "C4": {"Vzz_1e21_V_per_m2": -2.82, "asymmetry": 0.85}, "C5": {"Vzz_1e21_V_per_m2": -3.82, "asymmetry": 0.95}, "C6": {"Vzz_1e21_V_per_m2": -1.89, "asymmetry": 0.49}, "C7": {"Vzz_1e21_V_per_m2": 2.92, "asymmetry": 0.5}, "C8": {"Vzz_1e21_V_per_m2": -2.09, "asymmetry": 0.77}, "H1": {"Vzz_1e21_V_per_m2": 2.79, "asymmetry": 0.05, "isotope": "2H", "quadrupole_coupling_size_MHz": 0.193, "highest_NQR_line_MHz": 0.147}, "H2": {"Vzz_1e21_V_per_m2": 2.79, "asymmetry": 0.1, "isotope": "2H", "quadrupole_coupling_size_MHz": 0.193, "highest_NQR_line_MHz": 0.149}, "H3": {"Vzz_1e21_V_per_m2": 2.77, "asymmetry": 0.05, "isotope": "2H", "quadrupole_coupling_size_MHz": 0.191, "highest_NQR_line_MHz": 0.146}, "H4": {"Vzz_1e21_V_per_m2": 2.79, "asymmetry": 0.03, "isotope": "2H", "quadrupole_coupling_size_MHz": 0.193, "highest_NQR_line_MHz": 0.146}, "H5": {"Vzz_1e21_V_per_m2": 2.69, "asymmetry": 0.03, "isotope": "2H", "quadrupole_coupling_size_MHz": 0.186, "highest_NQR_line_MHz": 0.141}, "H6": {"Vzz_1e21_V_per_m2": 2.3, "asymmetry": 0.23, "isotope": "2H", "quadrupole_coupling_size_MHz": 0.159, "highest_NQR_line_MHz": 0.128}, "O1": {"Vzz_1e21_V_per_m2": -13.5, "asymmetry": 0.4, "isotope": "17O", "quadrupole_coupling_size_MHz": 8.38, "highest_NQR_line_MHz": 2.44}, "O2": {"Vzz_1e21_V_per_m2": -16.6, "asymmetry": 0.13, "isotope": "17O", "quadrupole_coupling_size_MHz": 10.3, "highest_NQR_line_MHz": 3.07}, "N1": {"Vzz_1e21_V_per_m2": -7.07, "asymmetry": 0.15, "isotope": "14N", "quadrupole_coupling_size_MHz": 3.5, "highest_NQR_line_MHz": 2.75}, "N2": {"Vzz_1e21_V_per_m2": -7.48, "asymmetry": 0.12, "isotope": "14N", "quadrupole_coupling_size_MHz": 3.7, "highest_NQR_line_MHz": 2.88}, "N3": {"Vzz_1e21_V_per_m2": -6.4, "asymmetry": 0.43, "isotope": "14N", "quadrupole_coupling_size_MHz": 3.16, "highest_NQR_line_MHz": 2.71}, "Br": {"Vzz_1e21_V_per_m2": 77.2, "asymmetry": 0.05, "Vzz_axis": "towards a neighbouring C", "isotope": "79Br", "quadrupole_coupling_size_MHz": 576, "highest_NQR_line_MHz": 288}}}, "structure": {"cell": {"a": 4.651, "b": 9.473, "c": 9.655, "alpha": 82.43, "beta": 87.23, "gamma": 91.98}, "sites": [["C", "2i", 0.0151, 0.2541, 0.4889], ["C", "2i", 0.066, 0.5749, 0.7546], ["C", "2i", 0.0981, 0.0258, 0.8372], ["C", "2i", 0.1367, 0.3211, 0.2498], ["C", "2i", 0.165, 0.0842, 0.6884], ["C", "2i", 0.1897, 0.6402, 0.5252], ["C", "2i", 0.1852, 0.2313, 0.3732], ["C", "2i", 0.2299, 0.739, 0.2996], ["H", "2i", 0.1287, 1.0075, 0.145], ["H", "2i", 0.0975, 0.5048, 0.8503], ["H", "2i", 0.1367, 0.1088, 0.9032], ["H", "2i", 0.2359, 0.937, 0.8645], ["H", "2i", 0.3447, 0.1503, 0.3774], ["H", "2i", 0.4941, 0.5704, 0.3747], ["O", "2i", 0.3087, 0.7632, 0.1769], ["O", "2i", 0.3585, 0.0452, 0.6154], ["N", "2i", 0.0081, 0.807, 0.3708], ["N", "2i", 0.2322, 0.5552, 0.6414], ["N", "2i", 0.3339, 0.6392, 0.3984], ["Br", "2i", 0.3545, 0.3031, 0.0826]], "relaxed_in": "r²SCAN+rVV10", "starting_structure": "a measured one from the Crystallography Open Database"}, "ground_state": {"method": "r²SCAN+rVV10", "program": "dft", "energy_above_hull_meV_per_atom": 235, "magnetic_order": "none"}, "notes_on_the_results": {"notes": ["By Löwdin's projections, Br's p orbital along the axis of Vzz holds 1.16 electrons, and the two across it 1.94 each on average. These counts move charge from anions to cations, so they compare only between sites with like neighbours, and to about 0.03 electron. In our tests such counts followed large changes of a gradient, but not always those of about 10%.", "Where the asymmetry is near 1, Vzz's sign and axis say little.", "The remaining notes are on the crystal's structure and ground state.", "Its volume ends 7% smaller than in the measured structure from which it began. The calculation leaves out thermal and zero-point expansion."]}, "run_times": {"this_property": ["r²SCAN+rVV10 single point with electric field gradients (40 atoms, 90 k-points): 18 s on 16 vCPUs (AMD EPYC).", "r²SCAN+rVV10 single point (40 atoms, 90 k-points): 28 s on 16 vCPUs (Intel Xeon).", "Together these used 12 vCPU-minutes."]}}